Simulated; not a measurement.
{"material": "CuSn with Zn on 5 of 10 Sn sites", "family": "alloyed compounds of solder joints and wire bonds", "design": {"compound": "CuSn", "pad_additive": "none", "pad_percent": 20, "solder_additive": "Zn", "solder_percent": 50}, "formula": "Cu2SnZn", "started_from": "a structure of the plain compound from a list of calculated crystals, which a learned potential may have relaxed", "space_group_of_that_start": "P6_3/mmc", "method": "r²SCAN, at 0 K, with the cell and atoms relaxed and without spin–orbit coupling", "check_against_measurements": {"summary": "For plain compounds the change of volume passed its check against diffraction, where differences between two missed by 1.6 percentage points (root mean square, 106 crystals), or 2.1 for those of Fe and Co (19). So did an additive's effect on it in alloys without Fe or Co, missing by 0.8 in 10 series. The heat was compared with calorimetry on 52 crystals, and on 11 additions, whose effects it missed by 3.7 kJ for each mole of atoms, against a bar of 2.5, and the energy above rivals is unchecked.", "properties": {"change of volume": {"bar": "missed, with an error in an additive's effect of 1.01 percentage points in alloys with Fe or Co, the only ones that missed, against a bar of 1 and 1.7 for predicting no change", "least_change_taken_as_resolved": "2.2 percentage points"}, "heat of reaction": {"bar": "missed, with an error in a change of 11 kJ for each mole of atoms, against a bar of 8 and 27 for predicting no change", "least_change_taken_as_resolved": "11.1 kJ/mol of atoms"}}}, "warnings": "The compound is in the lowest of the ordered structures that were tried, which isn't always the one that is known, and it may form only when hot or under pressure. Most measured compounds of Cu, Ni, Fe and Co give out more heat than is calculated, so a positive heat needn't mean that one doesn't form. The rivals are the elements and a list of binary compounds, calculated in the same way, with no solid solutions or ternary compounds. Phonons aren't tested.", "volume_change_on_forming_from_the_solid_elements_percent": -0.86, "heat_of_formation_kJ_per_mole_of_atoms": 4.13, "energy_above_its_rivals_kJ_per_mole_of_atoms": 11.84, "rivals_lowest_mixture_by_shares_of_the_atoms": {"CuSn": 0.5, "CuZn": 0.5}, "largest_move_of_an_atom_on_relaxing_angstrom": 1.05, "largest_strain_of_the_cells_shape_percent": 11.1, "passes_the_test_of_stability": false, "test_of_stability": "On relaxing, no atom moves by over 0.6 Å and the cell's shape strains by at most 12%. The crystal also lies at most 5 kJ for each mole of atoms above its rivals, or, if the compound without additives already lies above its own rivals, at most 5 kJ more than that.", "volume_cubic_angstrom_per_atom": 16.079, "density_g_per_cm3": 8.034, "structure_before_relaxing": {"cell_angstrom": [[7.5934, -3.4065, 0.0], [7.5934, 3.4065, 0.0], [-0.0478, 0.0, 6.19]], "symbols": ["Cu", "Cu", "Sn", "Sn", "Cu", "Cu", "Zn", "Sn", "Cu", "Cu", "Sn", "Zn", "Cu", "Cu", "Sn", "Zn", "Cu", "Cu", "Zn", "Zn"], "fractional_positions": [[0.1, 0.4, 0.75], [0.2, 0.5, 0.05], [0.21667, 0.18333, 0.1], [0.98333, 0.61667, 0.4], [0.5, 0.8, 0.95], [0.6, 0.9, 0.25], [0.61667, 0.58333, 0.3], [0.38333, 0.01667, 0.6], [0.9, 0.2, 0.15], [-0.0, 0.3, 0.45], [0.01667, 0.98333, 0.5], [0.78333, 0.41667, 0.8], [0.7, -0.0, 0.55], [0.8, 0.1, 0.85], [0.81667, 0.78333, 0.9], [0.58333, 0.21667, 0.2], [0.3, 0.6, 0.35], [0.4, 0.7, 0.65], [0.41667, 0.38333, 0.7], [0.18333, 0.81667, 0.0]]}, "structure_after_relaxing": {"cell_angstrom": [[7.8263, -3.1436, 0.4968], [7.8263, 3.1436, 0.4968], [0.3635, -0.0, 6.5585]], "symbols": ["Cu", "Cu", "Sn", "Sn", "Cu", "Cu", "Zn", "Sn", "Cu", "Cu", "Sn", "Zn", "Cu", "Cu", "Sn", "Zn", "Cu", "Cu", "Zn", "Zn"], "fractional_positions": [[0.13087, 0.39234, 0.7135], [0.26873, 0.47065, -0.04336], [0.2093, 0.19039, 0.08369], [1.04787, 0.59569, 0.34553], [0.52935, 0.73127, 1.04336], [0.60766, 0.86913, 0.2865], [0.57462, 0.59322, 0.42902], [0.40431, -0.04787, 0.65447], [0.80851, 0.30342, 0.16097], [0.00068, 0.31589, 0.44434], [0.01215, 0.98785, 0.5], [0.83519, 0.38421, 0.79385], [0.68411, -0.00068, 0.55566], [0.69658, 0.19149, 0.83903], [0.80961, 0.7907, 0.91631], [0.61579, 0.16481, 0.20615], [0.37084, 0.58224, 0.20142], [0.41776, 0.62916, 0.79858], [0.40678, 0.42538, 0.57098], [0.06923, 0.93077, 0.0]]}, "additives_sites": "One ordered arrangement, the lowest that the learned potential PET-MAD found on relaxing candidates. It also gave the starting volume.", "unused_percentage": "Where the design's additive is \"none\", nothing is added, and the percentage beside it has no effect.", "run_times": ["search of arrangements with the learned potential PET-MAD, 2 runs (20 atoms): 58 to 117 s each on 16 vCPUs (AMD EPYC, Intel Xeon).", "r²SCAN relaxation of the cell, 3 runs (20 atoms): 689 to 2,729 s each on 16 vCPUs (AMD EPYC).", "r²SCAN bands in the DFT code (20 atoms): 84 s on 16 vCPUs (AMD EPYC)."]}